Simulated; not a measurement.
{"formula": "Y3AuIn3Ge2", "space_group": "P-62m", "property": "orbital make-up of the electronic states", "method": {"name": "r²SCAN, with Löwdin's projections of the states", "program": "our DFT code", "known_error": "In our tests on 61 crystals, our DFT code and VASP agreed within 0.05 eV on a centre and 1 point on a share nine times in ten, but another choice of orbitals often changes a share by 10 to 60% of itself, and typically moves a centre by 0.1 eV, or by 0.3 for an early metal's d and 0.7 for a metal's p."}, "notes": ["Our DFT code projects the states on free atoms' orbitals, made orthogonal by Löwdin's method, and our own script averages over energy, so counts and shares are approximate.", "A shell's centre is the mean energy of the middle 80% of its filled states, over all its element's atoms, and its marks are the means around their 10% and 90% points. Its count includes its share of the bonds, so a formally empty shell has one too.", "Energies are from the Fermi level, and states are counted down to −12 eV, or −17 for Y 4d, In 5s, In 5p, Ge 4s and Ge 4p. A shell may have gaps between its marks, so its centre is a mean and needn't be a level. Weight in a distant band can pull a mark far out, and the centre too.", "Densities of states are of both spins, and are converged to about 5%, except beside narrow peaks and in dips. Those at the Fermi level are averaged over about 0.1 eV, so beside a steep edge they take in its tail.", "The rest of the states lies in shells that aren't named, such as most elements' outer s, or in no orbital, as between the atoms. Most metals' empty p shells aren't projected on, so their neighbours' counts and shares take in part of that weight.", "The d shell of Y is wide enough to take in part of the neighbours' states, so its weight in the filled states and at the Fermi level can be too high.", "These states are calculated without spin–orbit coupling, which would split Au 5d and In 5p."], "values": {"filled_shells": {"Y 4d": {"electrons_per_atom": 2.1, "centre_eV": -2.57, "lower_mark_eV": -7.4, "upper_mark_eV": -0.3}, "Au 5d": {"electrons_per_atom": 9.5, "centre_eV": -5.7, "lower_mark_eV": -6.5, "upper_mark_eV": -4.5}, "In 5s": {"electrons_per_atom": 1.1, "centre_eV": -6.33, "lower_mark_eV": -9.8, "upper_mark_eV": -1.6}, "In 5p": {"electrons_per_atom": 2.2, "centre_eV": -3.71, "lower_mark_eV": -8.6, "upper_mark_eV": -0.9}, "Ge 4s": {"electrons_per_atom": 1.3, "centre_eV": -8.99, "lower_mark_eV": -10.3, "upper_mark_eV": -4.2}, "Ge 4p": {"electrons_per_atom": 3.0, "centre_eV": -3.08, "lower_mark_eV": -6.0, "upper_mark_eV": -1.4}}, "states_at_the_fermi_level_per_eV_per_atom": 0.55, "mean_states_per_eV_per_atom_in_ranges_from_the_fermi_level": {"−1.5 to 0 eV": 0.32, "−0.3 to 0 eV": 0.51, "0 to 0.3 eV": 0.42, "0 to 1.5 eV": 0.56}, "shares_at_the_fermi_level_percent": {"Y 4d": 51, "In 5p": 19, "Ge 4p": 12, "In 5s": 6, "Au 5d": 4, "Ge 4s": 2, "the rest": 5}, "states_at_the_fermi_level_per_eV_per_atom_of_its_element": {"Y 4d": 0.85, "Au 5d": 0.22, "In 5s": 0.11, "In 5p": 0.31, "Ge 4s": 0.049, "Ge 4p": 0.31}}, "structure": {"cell": {"a": 7.407, "c": 4.326}, "sites": [["Y", "3f", 0.4074, 0, 0], ["Au", "1a", 0, 0, 0], ["In", "3g", 0.7506, 0, 0.5], ["Ge", "2d", "1/3", "2/3", 0.5]], "relaxed_in": "r²SCAN", "starting_structure": "a calculated one from the Alexandria database"}, "ground_state": {"method": "r²SCAN", "program": "our DFT code", "energy_above_hull_meV_per_atom": 47, "magnetic_order": "none"}, "notes_on_the_results": {"notes": ["Within 1.5 eV of the Fermi level the density of states, per eV and atom and averaged over about 0.1 eV, is highest (0.87) at +1.05 eV. It stays above half of that from +0.33 to +1.33 eV. Within 1.5 eV of the Fermi level it is lowest (0.13) at −0.95 eV."]}, "run_times": {"this_property": ["Our DFT code, r²SCAN single point with density of states (9 atoms, 288 k-points, 1,500-point k-mesh for the density of states): 23 s on 16 vCPUs (AMD EPYC)."]}}